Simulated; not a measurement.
{"formula": "Sc8As3PS3", "space_group": "R-3m", "property": "plasma frequency and Fermi velocity", "method": {"name": "r²SCAN", "program": "The DFT code and BoltzTraP2 26.3.1", "known_error": "In our tests on 28 metals, its plasma frequencies missed the measured ones by 13% in the median and were mostly too high, most of all in the magnets Fe and FeSn, at 1.7 and 2.6 times the measured."}, "notes": ["BoltzTraP2 interpolated the bands from 4237 irreducible k-points. The sums over the Fermi surface are at 300 K, without spin–orbit coupling. The plasma frequency is Drude's, unscreened. All electrons are taken to have one mean free path λ, which isn't calculated. Correlations that make electrons heavier are left out."], "structure": {"cell": {"a": 7.488, "c": 18.505}, "sites": [["Sc", "6c", 0, 0, 0.2501], ["Sc", "18h", 0.1637, 0.8363, 0.0802], ["As", "9d", 0.5, 0, 0.5], ["P", "3a", 0, 0, 0], ["S", "9e", 0.5, 0, 0]], "relaxed_in": "r²SCAN", "starting_structure": "a calculated one from the Alexandria database"}, "values": {"plasma_frequency_eV": 2.87, "rms_fermi_velocity_1e5_m_per_s": 3.6, "resistivity_times_mean_free_path_1e-16_ohm_m2": 23.9, "lowest_plasma_frequency_eV": 2.8, "highest_plasma_frequency_eV": 2.91, "resistivity_times_mean_free_path_along_best_axis_1e-16_ohm_m2": 22.8, "resistivity_times_mean_free_path_along_worst_axis_1e-16_ohm_m2": 26.2}, "ground_state": {"method": "r²SCAN", "program": "dft", "energy_above_hull_meV_per_atom": 38, "magnetic_order": "none"}, "notes_on_the_results": {"notes": ["The plasma frequency is 2.91 eV in the ab plane and 2.80 along c, with a root mean square of 2.87. On their own k-mesh, these sums have 0.49 states per eV and atom at the Fermi level.", "The resistivity times λ is 22.8 × 10⁻¹⁶ Ω m² in the ab plane and 26.2 along c, with a harmonic mean of 23.9."]}, "run_times": {"this_property": ["r²SCAN single point with band energies, 13 runs (15 atoms, 196 k-points): from 13 s (bands at 40 k-points) to 3.2 min (bands at 1,469 k-points) on 16 vCPUs, summing to 11 min.", "BoltzTraP2, band interpolation and Boltzmann transport, 5 runs (15 atoms, 6 bands): from 2 s (40 irreducible k-points) to 13 s (1,469 irreducible k-points) on 4 vCPUs (Intel Xeon), summing to 23 s.", "BoltzTraP2, band interpolation and Boltzmann transport (15 atoms, 6 bands, 4,237 irreducible k-points): 57 s on 32 vCPUs (AMD EPYC).", "Together these used 3.6 vCPU-hours."]}}